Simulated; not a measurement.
{"formula": "GdCo2CmO6", "space_group": "Pmc2_1", "property": "band gap", "method": {"name": "HSE06, without phonons or spin–orbit coupling, but for the values that name the coupling", "program": "dft", "known_error": "We have no test on such magnets, and in our tests on four magnetic dioxides of actinides HSE06 missed the measured gap by 0.3 eV on average."}, "notes": ["If this gap lies between the filled and the empty d levels of Co, HSE06 may overstate it, since in pyrite it sets such levels over 1 eV farther apart than GW does (Zhang and Jiang, 2021, Front. Chem. 9, 747972).", "HSE06's band edges were sought on its k-mesh, at points where the ground state's bands lie at or near their edges, and where its own levels pointed to a narrower gap. So a place that symmetry doesn't fix is usually taken from those bands, and is only rough.", "That is with the moments along c, and is only an estimate, since a magnet's band edges may be other states in the two methods.", "Coordinates of k are in the reciprocal axes of the conventional cell.", "The remaining notes are on the crystal's structure and ground state.", "Nearly all the compounds of Cm from which the hull is built are copies of like elements' compounds, so a missing competing phase is likelier than usual.", "r²SCAN+U can choose the wrong magnetic order, or give one to a crystal that really has none."], "values": {"band_gap_eV": 2.61, "gap_type": "indirect", "valence_top_at": "near k = (0.49, 0.06, 0.27)", "conduction_bottom_at": "Γ", "least_direct_gap_eV": 2.68, "least_direct_gap_at": "Γ", "band_gap_with_spin_orbit_eV": 2.12, "sizes_of_the_largest_moments_within_atomic_spheres_μB": {"Gd": 6.87, "Cm": 6.39}}, "structure": {"cell": {"a": 7.508, "b": 5.288, "c": 5.409}, "sites": [["Gd", "2a", 0, 0.2373, 0], ["Co", "4c", 0.2475, 0.2503, 0.4457], ["Cm", "2b", 0.5, 0.2619, 0.895], ["O", "2a", 0, 0.3371, 0.4243], ["O", "2b", 0.5, 0.1703, 0.4613], ["O", "4c", 0.202, 0.0433, 0.7362], ["O", "4c", 0.2903, 0.4557, 0.1545]], "relaxed_in": "r²SCAN+U (U = 2.3 eV on Co)", "starting_structure": "a guess, made by putting other elements into another crystal's structure, with its cell estimated from like compounds, by learned potentials and a fit to DFT's volumes"}, "ground_state": {"method": "r²SCAN+U", "program": "dft", "energy_above_hull_meV_per_atom": 21, "band_gap_eV": 1.28, "band_gap_with_spin_orbit_eV": 0.79, "magnetic_order": "antiferromagnetic"}, "notes_on_the_results": {"notes": ["The gap with spin–orbit coupling is HSE06's, less the 0.49 eV that the coupling takes from the gap in r²SCAN+U on this structure."]}, "run_times": {"this_property": ["HSE06 single point with band energies (20 atoms, 32 k-points, bands at 3 k-points, spin-polarised): 35 min on 16 vCPUs (Intel Xeon)."]}}